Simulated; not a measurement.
{"film": "amorphous Ga₂O₃", "defect": "one F in place of an O", "series": "F atoms in place of O in amorphous Ga₂O₃, from site to site", "method": "Plane-wave PAW DFT in our DFT code, at the one k-point (¼, ¼, ¼) and at the film's own fixed lattice. r²SCAN found the structures, with the middle of a smooth cutoff at 330 eV in the searches and then at 540 eV. HSE06, DD-PBE0 and HISS are single points at those structures, at 510 eV. DD-PBE0 has 1/ε∞ = 0.307 of exact exchange, by the film's calculated ε∞, and HISS is a double range-separated hybrid. An even number of electrons was relaxed without spin, and then tested for a lower magnetic state in r²SCAN, but not in the hybrids. \"HSE06, relaxed\" is no single point, but has each structure converged again in HSE06. At each charge DFT relaxed starting structures about the site. Where a first round of those gave a form of the wanted sort, with an even number of electrons, a learned potential proposed more. The lowest form of that sort was taken, which needn't be the lowest in the cell. Where hops were searched, it then settled, step by step, into any lower minimum that it reaches with its charge kept, either over less than 0.2 eV or, if that minimum is no hop away, by a way no higher than its lowest hop. The film wasn't annealed about it. At +1 it's the ion F⁻ at the chosen O's site, or within 2.5 Å of it. At −1, r²SCAN searched for a form that traps two further electrons on metals, of which one lies within 4.2 Å of that site or of the ion. Where there is none, or the level (+1/−1) lies over the conduction edge, it's a shallow donor as far as this search shows, and any such trap is at most metastable. Its starts had the ion at or beside its site, so that form and level are for an ion that has had no time to diffuse away. Parting into a neutral vacancy and a distant ion is often lower, and is estimated apart, where both were calculated. That adds the vacancy's formation energy to that of the added ion that is its cell's lowest in r²SCAN, with no interaction or barrier. Charge 0 wasn't searched, since all three traps of one electron that we tested gave it to the band in a larger cell. A formation energy has the Fermi level at the same method's conduction edge, counts F from ½F₂ and O from ½O₂ at rest, and has Kumagai and Oba's correction for a charge's images. A level (q/q′) is the Fermi level at which those charges' lowest forms tie. Unless they say otherwise, levels are counted from the same method's conduction edge in the perfect cell, with its atoms at rest, so a positive one is in the band. The valence edge is that cell's highest filled level, and a level under it means that the holes would rather be in the band. Two charges' forms may lie at different places, and what is calculated from both then includes the energy of that move. The edges are from a 2×2×2 mesh through Γ. Electrons that spread over more than a quarter of the atoms are the band's, and give no value. Atoms' charges and spins, lengths and harmonic wavenumbers are r²SCAN's, the last with all but the defect's own atoms held. A free energy adds the ideal gases, those atoms' modes and an O₂'s spin states, less the chosen O's three modes for each O of the film that those atoms include or replace, and no other change in the film's vibrations or edges. To see whether the glass itself had relaxed, each of r²SCAN's forms was undone and relaxed, which can miss a gain. A form one hop away wasn't, and may include one. It's the end of a hop that was recorded, and others may end lower. In, Ga and Zn count as bonded to O, F or N within 2.65, 2.35 and 2.5 Å, and to Cl within 0.35 more. Two anions are bonded within 2.1 Å, or 2.3 with Cl. A metal's count of O leaves out an added O₂. Its bond to O is broken or made if it passes that length by 0.15 Å on both sides. Coordinates are in Å from the middle of the defect's anions, or from the O that has most of a lone hole, as are a form's distances to the chosen site and to other forms. The film's change leaves out any atom that is added or taken out, with its bonds.", "film's_making": "The film is modelled by 8 cubic, periodic and stoichiometric cells of 180 atoms, with no surface and no hydrogen of their own. A learned potential cooled each from a melt, at 10 K/ps from 1,900 to 700 K, at no pressure. r²SCAN relaxed the cells to zero pressure, though a cube keeps a shear stress of about 1 GPa, and aged them: it put a vacancy (neutral, and +2) or a proton at each O, or a hydride beside each metal atom, relaxed, undid that and relaxed again, and kept any form that was over 0.04 eV lower with no O–O or metal–metal bond. A wider search can still find lower ones. A sputtered or ALD film isn't made so, and its structure may differ.", "known_errors": "At 30 sites of ten such defects in three compositions, r²SCAN's search was repeated with up to twice the starts and other random shakes. Of their 55 forms, 51 kept their energy within 0.05 eV. The other four differed by 0.3 to 0.5 eV (20 to 35% of r²SCAN's mean gap), two each way, so a search can miss a lower form. The two that fell were among the five traps beside F or Cl, so the level (+1/−1) may well be too high, there by 0.15 eV. In cells four times as large, relaxed again in r²SCAN at the lower cutoff and with no new search, 55 formation energies moved by 0.13 eV, and 39 levels by 0.12 (root mean squares; both about 9% of that gap). Those of charged added O, of two holes and of two trapped electrons moved by up to 0.5. At the same structures, 16 r²SCAN levels differed in VASP by 0.04 eV, and 47 formation energies by 0.08 (root mean squares; 3 and 6% of that gap). From each method's conduction edge, 27 two-electron levels of added O, and of N, F or Cl in an O's place, lay on average 0.60 eV higher in r²SCAN than in the RPA with G₀W₀'s edge, and 0.42 higher in HSE06 (20 and 14% of G₀W₀'s gap). DD-PBE0's and HISS's differed from the RPA's by 2 and 4% of it (root mean squares).", "lab_check": "No energy or level of this defect in an amorphous film was compared with a measurement, so those and their trends with composition are unchecked. In crystals, the enthalpies of making ZnF₂ and GaF₃ from their metals' oxides and F₂, with O₂ given off, were compared with measured ones, at 298 K and with r²SCAN's harmonic modes. HSE06's were 2.5% off (0.05 eV for each F; a root mean square), within our bar of 0.2 eV, r²SCAN's and DD-PBE0's 3%, and HISS's 6%. In crystalline In₂O₃ and ZnO, r²SCAN's search found no form that traps further electrons. That agrees with measured films of In₂O₃ and (Mg,Zn)O, in which F is a shallow donor, though most of their F gives no carrier. HSE06's gap of amorphous InGaZnO₄ is 21% under measured ones, and DD-PBE0's and HISS's are 8 to 9% over.", "cell": {"atoms": "Ga72 O108", "side_Å": 12.8, "film's_density_g/cm³": 5.26}, "site": "cell 7, site 179 (Ga3), an O that was chosen at random, apart from its cell's others", "that_O_in_the_perfect_film": {"its_metals_(and_how_many_O_each_has)": "Ga at 1.86 Å (4 O), Ga at 1.86 Å (4 O), Ga at 1.89 Å (4 O)", "Bader_charge_e": -1.34, "electron's_potential_energy_over_the_mean_at_O_eV": -0.25, "atoms_within_3.5_Å_of_it_xyz": "O 0.00 0.00 0.00; Ga -0.93 -1.32 -0.91; Ga 1.11 1.44 -0.35; Ga -0.41 -0.43 1.80; O -1.05 -0.31 -2.51; O -1.38 -1.94 1.38; O 1.29 -0.26 2.42; O 2.67 0.71 0.31; Ga 2.47 -1.11 0.82; O 1.63 1.34 -2.14; O -2.75 -1.13 -0.69; O 1.22 -2.55 1.20; O -1.59 0.74 2.56; O -0.41 -3.06 -0.87; O 0.88 3.06 0.60; O -0.81 2.81 -1.45; Ga 0.38 0.60 -3.23; O -2.95 1.56 -0.18"}, "cell's_gap_eV": {"r²SCAN": 2.29, "HSE06": 3.44, "DD-PBE0": 4.74, "HISS": 4.49, "HSE06, relaxed": 3.46}, "calculated_static_permittivity_in_the_correction": 11.1, "charges": [{"charge": "+1", "starting_structures": "22", "it_is": "a fluoride ion", "its_anions": [{"atom": "F", "its_metals_(and_how_many_O_each_has)": "Ga at 1.98 Å (3 O), Ga at 2.03 Å (4 O), Ga at 2.11 Å (3 O)", "Bader_charge_e": -0.8}], "from_the_chosen_site_Å": 0.13, "film's_change": {"furthest_move": "O by 0.21 Å"}, "atoms_within_3.5_Å_xyz": "F 0.00 0.00 0.00; Ga 1.26 1.49 -0.38; Ga -0.98 -1.56 -0.85; Ga -0.35 -0.61 1.99; O -0.95 -0.49 -2.41; O -1.29 -1.97 1.20; O 2.69 0.58 0.29; O 1.34 -0.25 2.43; Ga 2.59 -1.23 0.79; O 1.69 1.21 -2.15; O -1.56 0.60 2.59; O 1.24 -2.55 1.25; O -0.73 2.67 -1.40; O -2.78 -1.27 -0.71; O 0.92 2.99 0.64; O -2.87 1.42 -0.16; Ga 0.43 0.43 -3.20; O -0.31 -3.23 -0.84", "its_own_atoms'_wavenumbers_cm⁻¹": [398, 321, 180], "formation_energy_eV": {"r²SCAN": 0.44, "HSE06": 0.75, "DD-PBE0": 1.3, "HISS": 1.25, "HSE06, relaxed": 0.78}, "of_which_the_images'_correction_in_r²SCAN_eV": 0.14, "to_add_for_a_free_energy_eV": {"against": "1 bar of F₂ and 0.2 bar of O₂", "100 °C": -0.07}}, {"charge": "−1", "starting_structures": "48, of which 19 shared their charge with a band, or had no bond to hold it", "it_is": "a fluoride ion, with two electrons trapped near it", "its_anions": [{"atom": "F", "its_metals_(and_how_many_O_each_has)": "Ga at 1.90 Å (4 O), Ga at 2.27 Å (5 O)", "Bader_charge_e": -0.81}], "trapped_electrons": {"of_the_highest_filled_level": "Ga with 3 O has 21% (and gains 0.65 e), Ga with 3 O has 21% (and gains 0.58 e)", "closest_of_those_metals": "Ga–Ga at 2.45 Å, against 3.23 in the perfect film"}, "from_the_chosen_site_Å": 1.73, "film's_change": {"furthest_move": "Ga by 0.60 Å", "move_over_0.5_Å": "1 Ga", "bonds_broken": "1 Ga–O"}, "atoms_within_3.5_Å_xyz": "F 0.00 0.00 0.00; Ga -1.84 -0.48 0.00; Ga 1.55 -0.11 1.66; O -1.99 0.85 -1.44; Ga 0.03 2.47 0.84; O 0.47 -1.69 1.99; O 2.54 -0.88 0.12; Ga -0.48 1.70 -2.05; O -1.50 -2.28 0.09; O 1.73 1.78 1.36; O 0.70 2.56 -0.98; Ga -1.32 1.09 2.36; O -2.09 -0.65 2.01; O 0.32 0.40 -3.02; Ga -0.08 -3.00 -0.81; O 0.26 0.58 3.26; O 0.58 -2.41 -2.43", "its_own_atoms'_wavenumbers_cm⁻¹": [414, 266, 199], "trapped_electrons'_Kohn–Sham_level_from_the_conduction_edge_eV": {"r²SCAN": -1.15, "HSE06": -1.89, "DD-PBE0": -3.04, "HISS": -2.59, "HSE06, relaxed": -1.9}, "formation_energy_eV": {"r²SCAN": 0.82, "HSE06": 0.66, "DD-PBE0": 0.18, "HISS": 0.48, "HSE06, relaxed": 0.63}, "of_which_the_images'_correction_in_r²SCAN_eV": 0.11, "to_add_for_a_free_energy_eV": {"against": "1 bar of F₂ and 0.2 bar of O₂", "100 °C": -0.07}}], "between_the_charges'_forms_in_r²SCAN_Å": {"+1 and −1": 1.8}, "levels_from_the_conduction_edge_eV": {"(+1/−1)": {"r²SCAN": 0.19, "HSE06": -0.05, "DD-PBE0": -0.56, "HISS": -0.39, "HSE06, relaxed": -0.07}}, "stablest_of_these_charges_at_the_conduction_edge,_before_any_hop": {"r²SCAN": "+1", "HSE06": "−1", "DD-PBE0": "−1", "HISS": "−1", "HSE06, relaxed": "−1"}, "those_methods_agree_on_it": false, "notes": ["In r²SCAN it's a shallow donor here, unless the ion can leave its site behind, and this form at −1 is at most metastable."], "note_on_the_runs": "A run of rough relaxations has up to four, with the time of all and the steps of the longest.", "run_times": ["rough r²SCAN relaxations of a search, in our DFT code, 23 runs (180 atoms): 79 to 2,573 s each on 4 vCPUs (AMD EPYC, Intel Xeon).", "relaxations with a learned potential, and not DFT (180 atoms): 8 s on one shared H100.", "r²SCAN relaxation and single point, in our DFT code, 2 runs (180 atoms): 342 to 362 s each on 8 vCPUs (Intel Xeon).", "single points in HSE06, DD-PBE0, HISS, with the search for lower states, in our DFT code, 2 runs (180 atoms): 42 to 47 s each on one H100.", "HSE06 relaxation and single point, in our DFT code, 2 runs (180 atoms): 23 to 26 s each on one H100.", "r²SCAN force constants by finite differences, in our DFT code, 3 runs (180 atoms): 298 to 408 s each on 8 vCPUs (Intel Xeon).", "the molecule F₂ in each method, with its modes, in our DFT code (2 atoms): 117 s on 8 vCPUs (AMD EPYC).", "the molecule O₂ in each method, in our DFT code (2 atoms): 46 s on one H200.", "rough r²SCAN relaxations of a search, in our DFT code (180 atoms): 12 s on one H200.", "r²SCAN relaxation and single point, in our DFT code (180 atoms): 14 s on one H200.", "single points in HSE06, DD-PBE0, HISS, with the search for lower states, in our DFT code (180 atoms): 50 s on one H200.", "HSE06 relaxation and single point, in our DFT code (180 atoms): 19 s on one H200.", "single points in r²SCAN, HSE06, DD-PBE0, HISS, with the search for lower states, in our DFT code (180 atoms): 116 s on one H200.", "single points in HSE06, with the search for lower states, in our DFT code (180 atoms): 36 s on one H200."]}